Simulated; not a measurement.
{"formula": "Co2IrO6", "space_group": "P4_2/mnm", "property": "magnetic ordering temperature, exchange couplings and magnons", "method": {"name": "r²SCAN linear response, with a classical Monte Carlo", "program": "The DFT code and UppASD 6.0.2"}, "notes": ["These values belong to the calculated collinear order, which may well not be the real one, and another order would have others.", "The spins are turned slightly, with all the electrons free to relax, and the energy is mapped on E = −Σ J e·e over pairs of unit vectors, so a positive J favours parallel spins.", "The response leaves out the U with which the crystal was relaxed.", "The Curie–Weiss temperature is much rougher than an ordering temperature, and can have the wrong sign where couplings compete.", "A coupling's neighbours are the number of such pairs that an atom of its first site has, on average.", "An element's sites are numbered as they come in the structure.", "The values leave out spin–orbit coupling.", "The remaining notes are on the crystal's structure and ground state.", "r²SCAN+U can choose the wrong magnetic order, or give one to a crystal that really has none."], "caution": "Some of these results are doubtful; see the notes after them.", "structure": {"cell": {"a": 4.359, "c": 8.816}, "sites": [["Co", "4e", 0, 0, 0.3341], ["Ir", "2a", 0, 0, 0], ["O", "4f", 0.3063, 0.3063, 0], ["O", "8j", 0.3038, 0.3038, 0.3296]], "relaxed_in": "r²SCAN+U (U = 2.3 eV on Co)", "starting_structure": "a calculated one from the Alexandria database"}, "values": {"neel_temperature_K": 55, "mean_field_temperature_K": 80, "curie_weiss_temperature_K": -27, "model_keeps_the_order": true, "magnon_bandwidth_meV": 202, "fastest_magnon_speed_km_per_s": 27, "slowest_magnon_speed_km_per_s": 9.9, "mean_spins_with_what_they_induce_μB": {"Co": 0.18, "Ir": 0.62}, "chief_couplings": [{"pair": "Co–Ir", "distance_Å": 2.95, "neighbours": 1, "spins": "parallel", "J_meV": 2.57}, {"pair": "Co–Ir", "distance_Å": 3.41, "neighbours": 2, "spins": "parallel", "J_meV": 3.93}, {"pair": "Co–Ir", "distance_Å": 3.41, "neighbours": 2, "spins": "opposed", "J_meV": -1.88}, {"pair": "Co–Ir", "distance_Å": 7.04, "neighbours": 4, "spins": "opposed", "J_meV": -0.41}, {"pair": "Co–Ir", "distance_Å": 7.04, "neighbours": 4, "spins": "parallel", "J_meV": -0.21}, {"pair": "Ir–Ir", "distance_Å": 4.36, "neighbours": 4, "spins": "opposed", "J_meV": -3.27}, {"pair": "Ir–Ir", "distance_Å": 5.38, "neighbours": 4, "spins": "opposed", "J_meV": 1.18}, {"pair": "Ir–Ir", "distance_Å": 5.38, "neighbours": 4, "spins": "parallel", "J_meV": 0.64}, {"pair": "Ir–Ir", "distance_Å": 6.16, "neighbours": 4, "spins": "parallel", "J_meV": -1.74}, {"pair": "Ir–Ir", "distance_Å": 8.72, "neighbours": 4, "spins": "parallel", "J_meV": 0.89}]}, "ground_state": {"method": "r²SCAN+U", "program": "dft", "energy_above_hull_meV_per_atom": 7, "magnetic_order": "antiferromagnetic"}, "notes_on_the_results": {"notes": ["In this calculation it is an insulator, with a gap of 0.14 eV. That is judged on a k-mesh, between whose points so narrow a gap may close. The moment on O2 (0.12 μB) counts as induced, and not as a spin. Induced moments are by Hirshfeld's partitioning.", "All of one atom's couplings add up to: Co +16.4, Ir +21.5 meV. In such a sum each counts as positive where it favours this order. The model fades them out between 7 and 14 Å, and each sum is of the faded ones, though the chief couplings are given whole. Pairs that the crystal's symmetry relates have different couplings in this order, which no Heisenberg model on a rigid lattice would give. The couplings are therefore averaged for all but the magnons, and then add up to: Co +16.4, Ir +23.9 meV. In the model, parallel spins lie 11 meV per spin above this order, with the structure held.", "In the model this order is stable against every small turn, so no spiral, canting or other order lies lower.", "The magnons are from linear spin-wave theory without anisotropy. The highest magnons lie above this calculation's gap of about 0.14 eV, though the theory assumes that they lie far below the electrons' own excitations. So their bandwidth may be far too high.", "The response is on a k-mesh of 147 points, with a smearing of 0.05 eV. The DFT code warned that this smearing is too wide for a gap on that mesh, so the couplings may be far from those at 0 K.", "Moments on 4d and 5d elements, here Ir, often shrink when they're turned far, which this model leaves out.", "With the same couplings, quantum spins that all had one S would have mean-field and Curie–Weiss temperatures (S + 1)/S times as large as these classical ones. But the model's moments differ in size, and if the real spins do too, no such factor holds.", "The remaining notes are on the crystal's structure and ground state.", "The gap with spin–orbit coupling isn't given, since it didn't pass our checks.", "Where a spin is spread over several atoms, as here, the gap in r²SCAN+U was mostly from a tenth to nearly all of HSE06's in our tests."]}, "run_times": {"this_property": ["r²SCAN single point (36 atoms, 75 k-points, spin-polarised, light settings): 11 s on 16 vCPUs (AMD EPYC).", "r²SCAN single point with exchange couplings (36 atoms, 147 k-points, spin-polarised): 31 min on 16 vCPUs (Intel Xeon).", "UppASD, classical Heisenberg Monte Carlo temperature scan with the model's ground state and spin waves (8 spins and 1,140 couplings per cell, supercells of some thousands of spins): 3.3 min on 2 vCPUs (AMD EPYC).", "Together these used 8.3 vCPU-hours."]}}